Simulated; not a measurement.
{"material": "amorphous As₂₉Ga₈Si₅Se₅₈", "family": "chalcogenide glasses", "design": {"Ge": 0, "As": 29, "Sb": 0, "Si": 5, "Ga": 8, "chalcogens": {"Se": 100}}, "nominal_atomic_percent": {"As": 29, "Ga": 8, "Si": 5, "Se": 58.0}, "method": "A learned potential (a NEP fitted to r²SCAN-D3) cooled 16 melts of about 400 atoms from 1400 K at 0.5 K/ps in LAMMPS. The melts were cooled under 0.1 GPa, which was then released. The densities and neighbours are the potential's, at 300 K, over the 16 that stayed amorphous. The mean coordination counts an atom's neighbours, which lie within 1.18 times the sum of the covalent radii. The neighbours are counted in the same way. The rest are means over small cells, which the potential quenched faster. r²SCAN-D3 in the DFT code relaxed the atoms without spin, in a cell whose volume the potential had set, and HSE06 was run on the result. A gap lies between a cell's highest filled and lowest empty levels at Γ. The gap without tail states leaves about four orbitals per hundred atoms out of each band. The formation energy is from the elements' crystals, with no correction. The quench is many orders of magnitude faster than any real melt's, and the glass has no hydrogen or pores, so a deposited film may be denser or lighter. This composition may crystallise or unmix when it is really melted. In tests r²SCAN-D3 lowered the potential's resting cells by 20 to 75 meV/atom, so the potential's structures are approximate.", "check_against_measurements": {"summary": "This method's density was compared with 44 bulk chalcogenide glasses. It was 5% low on average and 12% low at worst, and a change between any two was off by 4.4% (root mean square). Between like glasses of one series it did no better than keeping the volume of an atom constant. The error follows the composition, for a reason that is unchecked. Ge–As–Se glasses with at most 25% Ge and at least 60% Se were 6 to 10% too light and GeS₂ 12%, while selenides with 33 to 40% Ge were within 2%, glasses with Ga within about 3%, and tellurides 0 to 5% too light. The number density is the same quantity over the known mean mass, so it has the same errors. No deposited film was compared, and nor was any gap, formation energy or coordination number.", "properties": {"density": {"bar": "met", "least_change_taken_as_resolved": "13%"}, "number density": {"bar": "met", "least_change_taken_as_resolved": "13%"}}}, "density_g_per_cm3": {"mean": 4.171, "standard_error": 0.009}, "atoms_per_nm3": {"mean": 33.712, "standard_error": 0.072}, "mean_coordination": {"mean": 2.612, "standard_error": 0.002}, "formation_energy_ev_per_atom": {"mean": -0.188, "standard_error": 0.007}, "r2scan_gap_ev": {"mean": 0.764, "standard_error": 0.163}, "r2scan_gap_without_tail_states_ev": {"mean": 1.736, "standard_error": 0.034}, "hse06_gap_ev": {"mean": 1.133, "standard_error": 0.204}, "hse06_gap_without_tail_states_ev": {"mean": 2.244, "standard_error": 0.04}, "each_glass_density_g_per_cm3": [4.214, 4.181, 4.149, 4.112, 4.138, 4.2, 4.148, 4.161, 4.162, 4.205, 4.171, 4.177, 4.144, 4.239, 4.215, 4.124], "neighbours": {"As": {"As": {"number": 0.642, "distance_angstrom": 2.53}, "Ga": {"number": 0.005, "distance_angstrom": 2.482}, "Si": {"number": 0.003, "distance_angstrom": 2.462}, "Se": {"number": 2.363, "distance_angstrom": 2.435}}, "Ga": {"As": {"number": 0.02, "distance_angstrom": 2.482}, "Ga": {"number": 0.004, "distance_angstrom": 2.869}, "Si": {"number": 0.002, "distance_angstrom": 2.733}, "Se": {"number": 3.98, "distance_angstrom": 2.442}}, "Si": {"As": {"number": 0.019, "distance_angstrom": 2.462}, "Ga": {"number": 0.003, "distance_angstrom": 2.733}, "Se": {"number": 3.981, "distance_angstrom": 2.29}}, "Se": {"As": {"number": 1.182, "distance_angstrom": 2.435}, "Ga": {"number": 0.549, "distance_angstrom": 2.442}, "Si": {"number": 0.343, "distance_angstrom": 2.29}, "Se": {"number": 0.025, "distance_angstrom": 2.357}}}, "small_cells": {"asked": 6, "relaxed": 6, "with_hse06": 6, "whose_relaxation_ended_early": 0, "with_crystalline_order": 0}, "run_times": ["a learned potential's quench at 0.5 K/ps in LAMMPS, 4 melts to a run, 4 runs (400 atoms): 5,657 to 5,842 s each on 4 vCPUs (AMD EPYC).", "a learned potential's quench of 6 small cells in LAMMPS (81 atoms): 208 s on 4 vCPUs (AMD EPYC).", "r²SCAN-D3 relaxation, 6 runs (81 atoms): 57 to 414 s each on 16 vCPUs (AMD EPYC, Intel Xeon).", "r²SCAN-D3 single point, 6 runs (81 atoms): 9 to 54 s each on 16 vCPUs (AMD EPYC, Intel Xeon).", "HSE06 single point, 6 runs (81 atoms): 29 to 88 s each on 16 vCPUs (AMD EPYC, Intel Xeon)."]}